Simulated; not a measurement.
{"formula": "Y2Sc", "space_group": "R3m", "property": "orbital make-up of the electronic states", "method": {"name": "r²SCAN, with Löwdin's projections of the states", "program": "our DFT code", "known_error": "In our tests on 61 crystals, our DFT code and VASP agreed within 0.05 eV on a centre and 1 point on a share nine times in ten, but another choice of orbitals often changes a share by 10 to 60% of itself, and typically moves a centre by 0.1 eV, or by 0.3 for an early metal's d and 0.7 for a metal's p."}, "notes": ["Our DFT code projects the states on free atoms' orbitals, made orthogonal by Löwdin's method, and our own script averages over energy, so counts and shares are approximate.", "A shell's centre is the mean energy of the middle 80% of its filled states, over all its element's atoms, and its marks are the means around their 10% and 90% points. Its count includes its share of the bonds, so a formally empty shell has one too.", "Energies are from the Fermi level, and states are counted down to −17 eV. A shell may have gaps between its marks, so its centre is a mean and needn't be a level. Weight in a distant band can pull a mark far out, and the centre too.", "Densities of states are of both spins, and are converged to about 5%, except beside narrow peaks and in dips. Those at the Fermi level are averaged over about 0.1 eV, so beside a steep edge they take in its tail.", "The rest of the states lies in shells that aren't named, such as most elements' outer s, or in no orbital, as between the atoms. Most metals' empty p shells aren't projected on, so their neighbours' counts and shares take in part of that weight.", "The d shells of Y and Sc are wide enough to take in part of the neighbours' states, so their weight in the filled states and at the Fermi level can be too high.", "The remaining notes are on the crystal's structure and ground state.", "r²SCAN can give a metal moments that are too large, or that the real one lacks, and can choose the wrong order."], "values": {"filled_shells": {"Y 4d": {"electrons_per_atom": 2.1, "centre_eV": -1.02, "lower_mark_eV": -2.1, "upper_mark_eV": -0.2}, "Sc 3d": {"electrons_per_atom": 1.7, "centre_eV": -0.82, "lower_mark_eV": -1.9, "upper_mark_eV": -0.2}}, "states_at_the_fermi_level_per_eV_per_atom": 0.83, "mean_states_per_eV_per_atom_in_ranges_from_the_fermi_level": {"−1.5 to 0 eV": 1.18, "−0.3 to 0 eV": 1.04, "0 to 0.3 eV": 0.77, "0 to 1.5 eV": 1.61}, "shares_at_the_fermi_level_percent": {"Y 4d": 57, "Sc 3d": 30, "the rest": 13}, "states_at_the_fermi_level_per_eV_per_atom_of_its_element": {"Y 4d": 0.71, "Sc 3d": 0.74}}, "structure": {"cell": {"a": 3.527, "c": 25.473}, "sites": [["Y", "3a", 0, 0, 0], ["Y", "3a", 0, 0, 0.2163], ["Sc", "3a", 0, 0, 0.4421]], "relaxed_in": "r²SCAN", "starting_structure": "a calculated one, made by putting other elements into a structure from the Materials Project or the Crystallography Open Database and relaxing it with the learned potential PET-OMat"}, "ground_state": {"method": "r²SCAN", "program": "our DFT code", "energy_above_hull_meV_per_atom": 53, "magnetic_order": "ferrimagnetic"}, "notes_on_the_results": {"notes": ["Within 1.5 eV of the Fermi level the density of states, per eV and atom and averaged over about 0.1 eV, is highest (2.20) at +1.15 eV. Within 1.5 eV of the Fermi level it is lowest (0.76) at +0.15 eV.", "The remaining notes are on the crystal's structure and ground state.", "Another structure of this formula, one from Alexandria in space group C2/m, lies 20 meV per atom below the crystal."]}, "run_times": {"this_property": ["Our DFT code, r²SCAN single point with density of states (3 atoms, 12×12×12 k-mesh, 22×22×22 k-mesh for the density of states, spin-polarised): 64 s on 16 vCPUs (AMD EPYC)."]}}